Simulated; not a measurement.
{"formula": "C8H10F2N6O3", "space_group": "P-1", "property": "relaxed structure and formation energy", "method": {"name": "r²SCAN+rVV10", "program": "dft", "known_error": "On molecular and organic crystals with hydrogen in our tests, none with a Hubbard U, it put 14 formation energies 0.1 eV per atom below their measured enthalpies, and made volumes 5% too small, on average. Its competing phases and elements may have used any of our builds. Put on one zero, their energies agreed within 0.13 meV per atom in nine of ten, but about one magnetic run in fifty ended in another state."}, "notes": ["The hull is built from a list of measured and predicted phases of these elements, in the same method. Most of those were relaxed by a learned potential and then loosely by DFT, which in a few left the potential's cell as it was.", "The formation energy leaves out zero-point energy, which matters with so much hydrogen, and in our tests those of compounds rich in N–H bonds lay 0.06 to 0.19 eV per atom below their measured enthalpies.", "The cohesive energy is relative to free atoms, and not to free molecules.", "An organic compound can lie far above the hull and still keep, since its bonds change only over high barriers.", "The groups are judged by their atoms' distances, and leave out bonds to metals.", "A label such as C1 counts that element's sites, in the structure's order.", "The formation energy is relative to graphite, H₂ molecules, O₂ molecules, N₂ molecules and F₂ molecules.", "Our list of phases has no other structure of this formula, so none was compared.", "In a crystal of molecules, the gap in r²SCAN+rVV10 was typically 35 to 45% narrower than by G₀W₀ in our tests."], "values": {"formation_energy_eV_per_atom": -0.496, "energy_above_hull_meV_per_atom": 174, "cohesive_energy_eV_per_atom": 4.78, "band_gap_eV": 3.1, "gap_is_direct": false, "least_direct_gap_eV": 3.19, "density_g_per_cm3": 1.81, "volume_Å3_per_atom": 8.72, "magnetic_order": "none", "covalent_groups_of_non_metals_per_formula_unit": {"C4H4FN3O": 2, "H2O": 1}, "dimensions_of_bonding": 0, "is_polar": false, "nearest_neighbours_Å": {"H–O": 0.98, "H–N": 1.02, "C–H": 1.08, "C–O": 1.24, "C–N": 1.32, "C–F": 1.34}, "neighbours": {"C1 and C2": "1 F at 1.34 Å and 2 C at 1.35 to 1.42 Å", "C3": "1 O at 1.24 Å, 1 N at 1.38 Å and 1 C at 1.42 Å", "C4": "3 N (2 at 1.33 and 1 at 1.36 Å)", "C5": "2 N at 1.32 and 1.34 Å and 1 C at 1.42 Å", "C6": "1 O at 1.26 Å and 2 N at 1.34 and 1.37 Å", "C7 and C8": "1 H at 1.08 Å, 1 C at 1.35 to 1.36 Å and 1 N at 1.35 to 1.36 Å (C–C–N 119 to 123°)", "H1": "1 N at 1.04 Å, facing 1 O at 1.71 Å (N–H···O 175°)", "H2, H3, H9 and H10": "1 N at 1.02 Å, facing 1 O at 1.86 to 1.94 Å (N–H···O 144 to 178°)", "H4": "1 O at 0.99 Å, facing 1 N at 1.76 Å (O–H···N 177°)", "H5 and H6": "1 C at 1.08 Å", "H7": "1 N at 1.04 Å, facing 1 N at 1.87 Å (N–H···N 174°)", "H8": "1 O at 0.98 Å, facing 1 O at 1.79 Å (O–H···O 176°)", "O1 and O2": "1 C at 1.24 to 1.26 Å", "O3": "2 H at 0.98 and 0.99 Å (106° apart)", "N1 and N3": "1 H at 1.04 Å and 2 C at 1.36 to 1.38 Å (C–N–C 122 to 124°)", "N2 and N6": "2 C at 1.33 to 1.35 Å (117 to 120° apart)", "N4 and N5": "2 H at 1.02 Å (118 to 119° apart) and 1 C at 1.32 to 1.33 Å", "F1 and F2": "1 C at 1.34 Å"}, "lowest_mixture_of_other_formulas": [{"formula": "C3H3O3N3", "space_group": "C2/c", "share_of_atoms": 0.414, "formation_energy_eV_per_atom": -0.711, "structure_is_from": "the Materials Project"}, {"formula": "NH4F", "space_group": "P-43m", "share_of_atoms": 0.276, "formation_energy_eV_per_atom": -0.962, "structure_is_from": "our own calculations"}, {"formula": "C", "share_of_atoms": 0.172}, {"formula": "NH4HF2", "space_group": "Pmna", "share_of_atoms": 0.092, "formation_energy_eV_per_atom": -1.183, "structure_is_from": "the Materials Project"}, {"formula": "N2", "space_group": "P4_2/mnm", "share_of_atoms": 0.046, "formation_energy_eV_per_atom": -0.047, "structure_is_from": "the Materials Project"}], "energy_above_that_mixture_meV_per_atom": 174}, "structure": {"cell": {"a": 5.351, "b": 8.352, "c": 11.707, "alpha": 86.88, "beta": 83.55, "gamma": 76.83}, "sites": [["C", "2i", 0.0866, 0.4298, 0.2158], ["C", "2i", 0.1225, 0.058, 0.8756], ["C", "2i", 0.1262, 0.8385, 0.1329], ["C", "2i", 0.1414, 0.004, 0.2946], ["C", "2i", 0.1637, 0.4767, 0.803], ["C", "2i", 0.1705, 0.3301, 0.6387], ["C", "2i", 0.2021, 0.462, 0.3058], ["C", "2i", 0.2174, 0.932, 0.8027], ["H", "2i", 0.1562, 0.6114, 0.4477], ["H", "2i", 0.1971, 0.5941, 0.9483], ["H", "2i", 0.205, 0.1129, 0.438], ["H", "2i", 0.2243, 0.7548, 0.6107], ["H", "2i", 0.3952, 0.4006, 0.3242], ["H", "2i", 0.4058, 0.853, 0.8121], ["H", "2i", 0.4227, 0.7995, 0.237], ["H", "2i", 0.4482, 0.7141, 0.5106], ["H", "2i", 0.4465, 0.9444, 0.3915], ["H", "2i", 0.4512, 0.4267, 0.9065], ["O", "2i", 0.2326, 0.7211, 0.0711], ["O", "2i", 0.2813, 0.222, 0.5673], ["O", "2i", 0.3087, 0.6708, 0.5531], ["N", "2i", 0.0715, 0.5808, 0.3785], ["N", "2i", 0.089, 0.8992, 0.7168], ["N", "2i", 0.2476, 0.8788, 0.222], ["N", "2i", 0.2808, 0.0284, 0.3771], ["N", "2i", 0.28, 0.5045, 0.8916], ["N", "2i", 0.2836, 0.3577, 0.7303], ["F", "2i", 0.2079, 0.317, 0.1386], ["F", "2i", 0.2608, 0.091, 0.9566]], "relaxed_in": "r²SCAN+rVV10", "before_relaxation": {"source": "a measured one from the Crystallography Open Database", "space_group": "P-1", "cell": {"a": 5.412, "b": 8.447, "c": 12.083, "alpha": 89.45, "beta": 85.72, "gamma": 77.1}, "sites": [["C", "2i", 0.0807, 0.4389, 0.2213], ["C", "2i", 0.1188, 0.0636, 0.8798], ["C", "2i", 0.1254, 0.8317, 0.1317], ["C", "2i", 0.1385, 0, 0.2916], ["C", "2i", 0.1684, 0.4718, 0.7996], ["C", "2i", 0.1802, 0.3249, 0.6355], ["C", "2i", 0.1909, 0.4719, 0.3104], ["C", "2i", 0.2126, 0.9388, 0.8085], ["H", "2i", 0.124, 0.613, 0.4389], ["H", "2i", 0.203, 0.582, 0.938], ["H", "2i", 0.21, 0.1, 0.423], ["H", "2i", 0.239, 0.743, 0.608], ["H", "2i", 0.356, 0.421, 0.3311], ["H", "2i", 0.373, 0.869, 0.8209], ["H", "2i", 0.394, 0.806, 0.235], ["H", "2i", 0.411, 0.717, 0.523], ["H", "2i", 0.417, 0.949, 0.386], ["H", "2i", 0.425, 0.435, 0.8978], ["O", "2i", 0.2285, 0.7142, 0.0718], ["O", "2i", 0.2937, 0.2195, 0.5656], ["O", "2i", 0.3075, 0.6762, 0.5574], ["N", "2i", 0.059, 0.5891, 0.3827], ["N", "2i", 0.0876, 0.9041, 0.7216], ["N", "2i", 0.2418, 0.8734, 0.2216], ["N", "2i", 0.2754, 0.026, 0.3737], ["N", "2i", 0.2783, 0.5018, 0.8879], ["N", "2i", 0.2899, 0.3549, 0.7281], ["F", "2i", 0.2027, 0.3261, 0.145], ["F", "2i", 0.2507, 0.0971, 0.9631]]}}, "measured": ["Measured at 150 K: a = 5.412 Å, b = 8.447 Å, c = 12.083 Å, α = 89.45°, β = 85.72° and γ = 77.10° (Hulme and Tocher, Acta Crystallographica E, 2005; COD 2206182). The relaxed volume is 5.8% smaller. In the measured cell, the relaxed fractional coordinates put every atom but H within 0.11 Å of its measured place, and every H within 0.26 Å. A measured place of H is often rough, above all where it was found with X-rays, which hardly see H and put it too near the atom that it is bonded to."], "notes_on_the_results": {"notes": ["DFT reaches this structure both by itself and after a learned potential has taken the relaxation's first steps. No distortion of lower symmetry was looked for, except any that an order of spins or orbitals brings, so the crystal may be unstable against one.", "Its volume ends 6% smaller than in the measured structure from which it began. The calculation leaves out thermal and zero-point expansion.", "The strongest bonds, judged by their lengths, form separate C₄H₄ON₃F and H₂O groups, and the shortest contact between those is H–O at 1.71 Å. Between atoms other than H it is O–N at 2.75 Å.", "The NH₄F in the mixture lies 11 meV per atom below a measured form, which is in space group P6_3mc (COD 2107259).", "No moments survive from a start with parallel spins.", "The band gap is indirect, from the zone-boundary point k = (0, 0, 0.5) to the zone-boundary point k = (0.5, 0, 0). The least direct gap lies at the zone-boundary point k = (0.5, 0, 0.5). Here k is in the reciprocal axes of the conventional cell."]}, "run_times": {"relaxation_and_ground_state": ["The learned potential PET-MAD, first guess at the structure, which DFT may not use (58 atoms): 34 s on 4 vCPUs (Intel Xeon).", "r²SCAN+rVV10 single point, 2 runs (58 atoms, 24 k-points, spin-polarised): 13 to 15 s each on 16 vCPUs (AMD EPYC).", "r²SCAN+rVV10 relaxation, 5 runs (58 atoms): from 10 s (24 k-points, 2 steps) to 33 s (24 k-points, 15 steps) on 16 vCPUs (AMD EPYC), summing to 1.9 min.", "r²SCAN+rVV10 single point with band energies, 3 runs (58 atoms, 24 k-points): from 9 s (bands at 15 k-points) to 21 s (bands at 80 k-points) on 16 vCPUs (AMD EPYC), summing to 45 s.", "Together these used 52 vCPU-minutes."]}}